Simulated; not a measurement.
{"formula": "YbF3", "space_group": "Pnma", "property": "band gap", "method": {"name": "HSE06, without phonons or spin–orbit coupling", "program": "dft", "known_error": "We have no test on such magnets, and in our tests on 44 magnetic insulators of 3d metals HSE06 missed the measured gap by 0.7 eV on average."}, "notes": ["The least direct gap is taken within one spin.", "HSE06's band edges were sought on its k-mesh, at points where the ground state's bands lie at or near their edges, and where its own levels pointed to a narrower gap. So a place that symmetry doesn't fix is usually taken from those bands, and is only rough.", "Spin–orbit coupling, which is left out, splits a partly filled f shell, and may change this gap markedly.", "Coordinates of k are in the reciprocal axes of the conventional cell.", "The remaining notes are on the crystal's structure and ground state.", "r²SCAN binds trivalent Yb too weakly, by about 0.6 eV for each Yb atom beyond its usual error, and divalent YbCl₂ by 0.4, in our tests against measurement. It also puts Yb's filled 4f levels too high, which narrows the gap of a compound of divalent Yb or closes it.", "r²SCAN can choose the wrong magnetic order, or give one to a crystal that really has none."], "structure": {"cell": {"a": 6.062, "b": 6.785, "c": 4.598}, "sites": [["Yb", "4c", 0.1337, 0.25, 0.0445], ["F", "4c", 0.4697, 0.25, 0.8806], ["F", "8d", 0.1639, 0.5632, 0.8544]], "relaxed_in": "r²SCAN", "starting_structure": "a measured one from the Crystallography Open Database"}, "values": {"band_gap_eV": 6.34, "gap_type": "indirect, but nearly direct", "valence_top_at": "near k = (0, 0, 0.33)", "conduction_bottom_at": "Γ", "least_direct_gap_eV": 6.35, "band_gap_with_spin_orbit_eV": null}, "ground_state": {"method": "r²SCAN", "program": "dft", "energy_above_hull_meV_per_atom": 0, "band_gap_eV": 1.07, "band_gap_with_spin_orbit_eV": 0.75, "magnetic_order": "ferromagnetic"}, "notes_on_the_results": {"notes": ["Both edges belong to the minority spin.", "HSE06 with spin–orbit coupling isn't set up here for magnets. The change that the coupling makes in r²SCAN would leave a gap of 6.02 eV, but what it does to this partly filled shell there needn't hold in HSE06."]}, "run_times": {"this_property": ["HSE06 single point with band energies (16 atoms, 54 k-points, bands at 6 k-points, spin-polarised): 9.2 min on 16 vCPUs (AMD EPYC)."]}}